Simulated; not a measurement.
{"formula": "Ti3VC2P2", "space_group": "P3m1", "property": "relaxed structure and formation energy", "method": {"name": "r²SCAN", "program": "dft", "known_error": "On compounds other than oxides and halides in our tests, it missed measured formation enthalpies by 0.06 eV per atom and volumes by 1.6% on average. Its competing phases and elements may have used any of our builds. Put on one zero, their energies agreed within 0.13 meV per atom in nine of ten, but about one magnetic run in fifty ended in another state."}, "notes": ["A learned potential took the relaxation's first steps, and DFT finished it. No distortion of lower symmetry was looked for, except any that an order of spins or orbitals brings, so the crystal may be unstable against one.", "The hull is built from a list of measured and predicted phases of these elements, in the same method. Most of those were relaxed by a learned potential and then loosely by DFT, which in a few left the potential's cell as it was.", "In our tests the cohesive energies of 22 transition metals missed by 0.4 eV per atom on average, and a compound carries its elements' errors in proportion.", "The states at the Fermi level are averaged over about 0.1 eV.", "A label such as Ti1 counts that element's sites, in the structure's order.", "The formation energy is relative to ω-Ti (lower in r²SCAN than its usual form), bcc V, graphite and black P (measured enthalpies usually start from red P or else from white P, which lies higher).", "Our list of phases has no other structure of this formula, so none was compared."], "values": {"formation_energy_eV_per_atom": -1.049, "energy_above_hull_meV_per_atom": 11, "cohesive_energy_eV_per_atom": 6.14, "band_gap_eV": 0.0, "states_at_fermi_level_per_eV_per_atom": 0.44, "unenhanced_sommerfeld_coefficient_mJ_per_K2_per_mol_of_atoms": 1.04, "density_g_per_cm3": 4.79, "volume_Å3_per_atom": 12.15, "magnetic_order": "none", "dimensions_of_bonding": 3, "is_polar": true, "nearest_neighbours_Å": {"V–C": 2.11, "Ti–C": 2.15, "V–P": 2.42, "Ti–P": 2.49}, "neighbours": {"Ti1": "3 C at 2.15 Å, 3 P at 2.50 Å, 3 V at 2.87 Å and 7 Ti (6 at 3.15 and 1 at 3.41 Å) [TiC₃P₃ octahedron, angles 78 to 94°]", "Ti2": "3 C at 2.16 Å, 3 P at 2.49 Å and 10 Ti (3 at 2.96, 6 at 3.15 and 1 at 3.41 Å) [TiC₃P₃ octahedron, angles 79 to 94°]", "Ti3": "3 C at 2.16 Å, 3 P at 2.52 Å, 9 Ti (3 at 2.96 and 6 at 3.15 Å) and 1 V at 3.33 Å [TiC₃P₃ octahedron, angles 78 to 94°]", "V": "3 C at 2.11 Å, 3 P at 2.42 Å, 4 Ti (3 at 2.87 and 1 at 3.33 Å) and 6 V at 3.15 Å [VC₃P₃ octahedron, angles 81 to 96°]", "C1": "6 Ti at 2.16 Å", "C2": "3 V at 2.11 Å and 3 Ti at 2.15 Å", "P1": "3 V at 2.42 Å and 3 Ti at 2.52 Å", "P2": "6 Ti (3 at 2.49 and 3 at 2.50 Å)"}, "lowest_mixture_of_other_formulas": [{"formula": "TiVCP", "space_group": "P-3m1", "share_of_atoms": 0.5, "formation_energy_eV_per_atom": -0.972, "structure_is_from": "our own calculations"}, {"formula": "TiC", "space_group": "Fm-3m", "share_of_atoms": 0.25, "formation_energy_eV_per_atom": -0.98, "structure_is_from": "the Materials Project"}, {"formula": "TiP", "space_group": "P6_3/mmc", "share_of_atoms": 0.25, "formation_energy_eV_per_atom": -1.314, "structure_is_from": "the Materials Project"}], "energy_above_that_mixture_meV_per_atom": 11}, "structure": {"cell": {"a": 3.154, "c": 11.287}, "sites": [["Ti", "1a", 0, 0, 0], ["Ti", "1a", 0, 0, 0.302], ["Ti", "1b", "1/3", "2/3", 0.5088], ["V", "1b", "1/3", "2/3", 0.8035], ["C", "1c", "2/3", "1/3", 0.4055], ["C", "1c", "2/3", "1/3", 0.8987], ["P", "1a", 0, 0, 0.6627], ["P", "1b", "1/3", "2/3", 0.1513]], "relaxed_in": "r²SCAN", "before_relaxation": {"source": "a calculated one from the Open Quantum Materials Database", "space_group": "P3m1", "cell": {"a": 3.146, "c": 11.363}, "sites": [["Ti", "1a", 0, 0, 0], ["Ti", "1a", 0, 0, 0.3024], ["Ti", "1b", "1/3", "2/3", 0.5084], ["V", "1b", "1/3", "2/3", 0.8046], ["C", "1c", "2/3", "1/3", 0.4052], ["C", "1c", "2/3", "1/3", 0.8987], ["P", "1a", 0, 0, 0.6628], ["P", "1b", "1/3", "2/3", 0.1511]]}}, "notes_on_the_results": {"notes": ["Through its 3 C and 3 P, Ti1 shares a face with 1 Ti, edges with 6 Ti and 3 V, and corners with 6 Ti (Ti–P–Ti 137°) and 3 V. Through its 3 C and 3 P, Ti2 shares a face with 1 Ti, edges with 9 Ti, and corners with 9 Ti (Ti–C/P–Ti 137 to 180°). Through its 3 C and 3 P, Ti3 shares a face with 1 V, edges with 9 Ti, and corners with 3 Ti (Ti–C–Ti 180°) and 6 V. Through its 3 C and 3 P, V shares a face with 1 Ti, edges with 3 Ti and 6 V, and corners with 9 Ti.", "No lower state came from starting with parallel or opposed spins."]}, "run_times": {"relaxation_and_ground_state": ["The learned potential PET-OMat, first guess at the structure, which DFT may not use (8 atoms): 11 s on 4 vCPUs (AMD EPYC).", "r²SCAN single point, 7 runs (8 atoms): from 9 s (450 k-points, light settings) to 22 s (1,215 k-points) on 4 vCPUs (Intel Xeon), summing to 1.8 min.", "r²SCAN single point, 3 runs (16 atoms, spin-polarised, light settings): from 16 s (225 k-points) to 31 s (288 k-points) on 16 vCPUs (Intel Xeon), summing to 71 s.", "r²SCAN relaxation (8 atoms, 576 k-points, 6 steps): 11 s on 16 vCPUs (Intel Xeon).", "r²SCAN single point with band energies (8 atoms, 588 k-points, bands at 230 k-points): 7 s on 16 vCPUs (Intel Xeon).", "Together these used 32 vCPU-minutes."]}}